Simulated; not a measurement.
{"formula": "YMn3B2", "space_group": "P6/mmm", "property": "magnetocrystalline anisotropy and orbital moments", "method": {"name": "r²SCAN with spin–orbit coupling, in the projected form, by second variation, summed by tetrahedra, without the spins' canting", "program": "dft", "known_error": "On 20 ferromagnetic metals in our tests, given their measured structures and orders, it had the measured easy direction for 16 and the anisotropy constant within a factor of two for 10, but another order can reverse its sign. r²SCAN has no unique form for spins that can tilt. On 60 random magnets with small cells, in the DFT code but with smearing, older PAW data and coarser k-meshes, the spin–orbit part in its multicollinear form, which we trust less, differed from the projected form's by a median of 21%, and had the other sign for 6."}, "notes": ["The anisotropy is for 0 K, and includes the dipolar energy. We haven't tested the orbital moments against measurements.", "The remaining notes are on the crystal's structure and ground state.", "r²SCAN can give a metal moments that are too large, or that the real one lacks, and can choose the wrong order."], "values": {"anisotropy_constant_MJ_per_m3": -1.05, "anisotropy_energy_meV_per_magnetic_atom": -0.16, "easy_plane_at_right_angles_to": "c", "direction_is_clear_of_the_k_point_error": true, "field_that_turns_it_out_of_the_plane_T": 2.5, "spin_magnetisation_T": 1.07, "orbital_moments_μB": {"spins along c": {"Y": 0.003, "Mn": 0.011}, "spins along a": {"Y": -0.002, "Mn": 0.008}}}, "structure": {"cell": {"a": 5.229, "c": 3.113}, "sites": [["Y", "1a", 0, 0, 0], ["Mn", "3g", 0.5, 0, 0.5], ["B", "2c", "1/3", "2/3", 0]], "relaxed_in": "r²SCAN", "starting_structure": "a calculated one from the Alexandria database"}, "ground_state": {"method": "r²SCAN", "program": "dft", "energy_above_hull_meV_per_atom": 59, "magnetic_order": "ferromagnetic"}, "notes_on_the_results": {"notes": ["Spin–orbit coupling is added to the collinear state by second variation. In r²SCAN the spin moments within atomic spheres are Y −0.21, Mn 2.40, B −0.23 μB.", "The spins lie in the plane at right angles to c. Along c they cost 0.161 meV per magnetic atom more, so K = −1.05 MJ/m³, to within about 0.02 from the k-points and how they are summed.", "In meV per magnetic atom, the energy along a less that along c is made of −0.133 from spin–orbit coupling in second variation with smearing, −0.007 from removing the smearing and −0.021 from the dipolar fields between the atoms (without a sample's shape). Half the change in each element's spin–orbit energy is Y +0.004, Mn −0.136, B +0.000. That splits what two elements cause together equally between them, and would add up to the first part if second order were exact.", "Orbital moments are means over a site's atoms, projected on orthogonalised (Löwdin) atomic orbitals, in second variation, and positive where parallel to the atom's spin.", "As a magnet it has no easy axis, and so no magnetic hardness.", "The dipolar part is summed over the spin density of the run without spin–orbit coupling. It leaves out each atom's field on itself, taking an atom to be all the points that lie nearest to it. With touching spheres as the atoms, it would be −0.019 meV per magnetic atom, in place of −0.021.", "In its projected form, r²SCAN sees the spin density only along the direction that is being tested, so a tilt of the spins away from that direction has no exchange field. Symmetry lets the spins cant when they lie along some of these directions. The projected form leaves out the energy of that canting, which can exceed the whole anisotropy, and reverse its sign.", "The finest k-mesh has 4,704 points. The directions' energies are summed on it by tetrahedra, which have no smearing but converge more slowly with the k-mesh. The density, the spin and orbital moments and the elements' shares have a Gaussian smearing of 0.1 eV. The PAW data and the cutoff, of 528 eV, are the defaults of the DFT code."]}, "run_times": {"this_property": ["r²SCAN single point (6 atoms, 588 k-points, spin-polarised): 7 s on 4 vCPUs (Intel Xeon).", "NumPy and SciPy, dipolar sum over the spin density: 2 s on 4 vCPUs (Intel Xeon).", "r²SCAN single point with force-theorem magnetic anisotropy, continued from the converged state (6 atoms, 588 k-points, 4,704-point k-mesh for the non-self-consistent bands, spin-polarised): 50 s on 4 vCPUs (Intel Xeon).", "Together these used 3.9 vCPU-minutes."]}}